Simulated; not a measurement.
{"reaction": "ReO3F → ReO3 + F", "what": "Loss of F from fluorotrioxorhenium as a radical, in the gas", "about": "Each species is calculated as one uncharged molecule in vacuum, in its lowest form found, whatever its form in a real solid, liquid or vapour. Molecules are chosen to fill series, and some have never been made.", "series": ["Loss of X from ReO3X as a radical, in the gas"], "method": {"program": "The DFT code, in Gaussian basis sets, with all electrons and scalar relativity (X2C).", "structures": "Shapes, conformers and spins were searched with the learned potential OrbMol-v2. The lowest few of each spin were then relaxed in PBE0-D3(BJ), which also gave the harmonic vibrations. That used x2c-TZVPPall on C and H, and the energies' basis on other atoms.", "energies": "Single points on those structures, each with a search for lower electronic states, in x2c-TZVPPall (quadruple zeta from K on) with added diffuse functions, and with no counterpoise correction. Open shells are unrestricted, and so is a singlet where that lowers it. Each species has the spin that is lowest in ωB97M-V, which is the main method. ωB97M(2) is a double hybrid. Its second-order term can fail badly for a partly filled d shell, above all in the first row.", "CCSD(T)": "On restricted Hartree–Fock orbitals, in x2c-TZVPPall, plus MP2's change on going to x2c-QZVPPall with added diffuse functions. Hf to Hg instead have cc-pwCVTZ-PP and cc-pwCVQZ-PP, with core potentials. The valence is correlated, with any shells just under it, and the rest is frozen. It isn't extrapolated to a complete basis.", "thermal_terms": "An ideal gas at 1 bar, of rigid rotors with PBE0-D3(BJ)'s unscaled harmonic vibrations. The entropy of modes under about 100 cm⁻¹ is damped by Grimme's formula. Only one conformer counts, so entropies and free energies of floppy molecules are rough. All the methods share these terms, and the spin–orbit shift.", "charges_and_bond_orders": "Intrinsic charges and spin populations come from the DFT code's own form of intrinsic atomic orbitals, and bond orders are Wiberg–Mayer indices in similar orbitals.", "spin_orbit_coupling": "Its shift is that of self-consistent two-component PBE0, in a triple-zeta basis with spin–orbit core potentials on heavy atoms. A light degenerate radical has its first-order lowering instead, and a free F, Cl or Br atom has its hydride's shift plus that lowering (an atom's from the DFT code's built-in PBE atom)."}, "check_against_measurements": "On 30 measured transition metals' bond enthalpies (nearly all to F, Cl or methyl, and none of them to Zr or Hf), ωB97M-V is off by a mean of 18 kJ/mol (4.8%), and passes the marks that were set beforehand. Its changes between like molecules are 23% off, and 47 of the 49 clear ones have the right sign. The other methods' mean errors are PBE0-D3(BJ) 3.7%, r²SCAN-D4 6.2%, ωB97M(2) 5.3%, CCSD(T) 3.8% on 25. CCSD(T)'s leaves out 1 case with a free Cu atom or opposed spins, withheld by a rule made after this check showed that such values can be far off.", "check_of_the_search": "Of 139 random reactions that were searched again, with 2.5 times the effort and other random starts, 0 of 263 species and 2 of 32 saddles came out over 4 kJ/mol lower. The largest fall in a barrier was 41 kJ/mol (13%). The reaction enthalpies moved by a mean of 0.1 kJ/mol (0.04%). That leaves out 1 whose repeat hadn't ended.", "products_less_reactants": {"enthalpy_at_298_K_kJ_per_mol": {"ωB97M-V": 512.4, "PBE0-D3(BJ)": 515.4, "r²SCAN-D4": 540.5, "ωB97M(2)": 521.2, "CCSD(T)": 516.2}, "agreement": "The 5 values agree on its sign. They span 28 kJ/mol, or 5% of ωB97M-V's.", "its_parts_kJ_per_mol": {"ωB97M-V electronic energy": 521.1, "spin–orbit shift": -4.2, "PBE0-D3(BJ) zero-point energy": -8.8, "heating to 298 K": 4.3}, "PBE0-D3(BJ)_entropy_at_298_K_J_per_mol_K": 147, "ωB97M-V_Gibbs_energy_at_1_bar_kJ_per_mol": {"298 K": 468, "500 K": 438, "700 K": 409}, "D3(BJ)_dispersion's_part_of_PBE0's_value_kJ_per_mol": 2.3}, "the_broken_bond_in_PBE0-D3(BJ)": {"ligand": "F", "distances_Å": {"Re–F": 1.833}, "bond_order": 0.66, "relaxed_force_constant_N_per_m": 522, "ligand's_intrinsic_charge_e": -0.47, "ligand's_Bader_charge_e": -0.6, "electronic_energy_to_part_the_unrelaxed_fragments_kJ_per_mol": 540, "their_relaxation_afterwards_kJ_per_mol": {"the rest": -16, "the ligand": 0}}, "ceilings_on_the_rate": {"method": "A rough ceiling, as no path was searched: the equilibrium constant, times the rate at which the two products would rejoin if every collision of hard spheres 5 Å across did so, and at most kT/h. A barrier to rejoining, a change of spin or the need to line up makes the real rate lower, perhaps by powers of ten. It's the forward rate alone, in the high-pressure limit, so a small molecule at a reactor's pressure can be far slower, and a surface far faster. The rates aren't checked against measurements, and an error of 10 kJ/mol changes one 8-fold at 300 °C. The methods share their entropies, whose error can be tenfold too, and isn't in the spread.", "200 °C": {"log10_of_the_rate_per_s": {"ωB97M-V": -38.9, "PBE0-D3(BJ)": -39.2, "r²SCAN-D4": -42.0, "ωB97M(2)": -39.9, "CCSD(T)": -39.3}, "spread_across_methods_in_powers_of_ten": 3.1, "in_ωB97M-V": {"set_by": "the products' parting", "ΔH_kJ_per_mol": 513, "log10_of_the_prefactor_of_exp(−ΔH/RT)_per_s": 17.8}}, "300 °C": {"log10_of_the_rate_per_s": {"ωB97M-V": -29.1, "PBE0-D3(BJ)": -29.3, "r²SCAN-D4": -31.6, "ωB97M(2)": -29.8, "CCSD(T)": -29.4}, "spread_across_methods_in_powers_of_ten": 2.6, "in_ωB97M-V": {"set_by": "the products' parting", "ΔH_kJ_per_mol": 513, "log10_of_the_prefactor_of_exp(−ΔH/RT)_per_s": 17.7}}, "400 °C": {"log10_of_the_rate_per_s": {"ωB97M-V": -22.1, "PBE0-D3(BJ)": -22.4, "r²SCAN-D4": -24.3, "ωB97M(2)": -22.8, "CCSD(T)": -22.4}, "spread_across_methods_in_powers_of_ten": 2.2, "in_ωB97M-V": {"set_by": "the products' parting", "ΔH_kJ_per_mol": 513, "log10_of_the_prefactor_of_exp(−ΔH/RT)_per_s": 17.7}}}, "species": [{"species": "ReO3F", "name": "fluorotrioxorhenium", "formula": "FO3Re", "spin": "singlet", "starts_relaxed": {"by the learned potential": 16, "by DFT, until clearly higher": 3}, "in_PBE0-D3(BJ)": {"bonds_to_the_centre": [{"ligand": "O", "count": 3, "distances_Å": {"Re–O": 1.683}, "bond_order": 1.63, "relaxed_force_constant_N_per_m": 953, "ligand's_intrinsic_charge_e": -0.56}, {"ligand": "F", "count": 1, "distances_Å": {"Re–F": 1.833}, "bond_order": 0.66, "relaxed_force_constant_N_per_m": 522, "ligand's_intrinsic_charge_e": -0.47}], "angles_degrees": {"F–Re–O": [110], "O–Re–O": [109]}, "centre's_charge_e": {"intrinsic": 2.17, "Bader": 2.99}, "dipole_moment_D": 1.14, "highest_filled_level_eV": -10.2, "orbital_gap_eV": 7.01, "zero_point_energy_kJ_per_mol": 32.5, "entropy_at_298_K_J_per_mol_K": 310, "strongest_harmonic_infrared_bands_[cm⁻¹,km/mol]": [[246, 11], [321, 12], [726, 102], [1039, 357], [1090, 17]], "atoms_Å": "Re 0.000 0.000 0.000; O 1.237 -0.912 -0.687; O 0.512 1.598 0.139; O -0.333 -0.602 1.536; F -1.501 -0.089 -1.048"}}, {"species": "ReO3", "name": "rhenium trioxide", "formula": "O3Re", "spin": "doublet", "⟨S²⟩_in_ωB97M-V": 0.754, "starts_relaxed": {"by the learned potential": 16, "by DFT, until clearly higher": 5}, "in_PBE0-D3(BJ)": {"bonds_to_the_centre": [{"ligand": "O", "count": 3, "distances_Å": {"Re–O": 1.691}, "bond_order": 1.67, "relaxed_force_constant_N_per_m": 907, "ligand's_intrinsic_charge_e": -0.6}], "angles_degrees": {"O–Re–O": [115]}, "centre's_charge_e": {"intrinsic": 1.79, "Bader": 2.48}, "centre's_intrinsic_spin_population": 0.97, "dipole_moment_D": 1.92, "highest_filled_level_eV": -8.9, "orbital_gap_eV": 3.92, "zero_point_energy_kJ_per_mol": 23.7, "entropy_at_298_K_J_per_mol_K": 299, "strongest_harmonic_infrared_bands_[cm⁻¹,km/mol]": [[189, 18], [332, 2], [1021, 354], [1072, 7]], "atoms_Å": "Re 0.000 0.000 0.000; O 0.429 0.712 -1.473; O 1.288 -0.631 0.896; O -1.385 -0.969 -0.046"}}, {"species": "F", "name": "fluorine atom", "formula": "F", "smiles": "[F]", "spin": "doublet", "⟨S²⟩_in_ωB97M-V": 0.752}], "run_times": ["search over shapes, conformers and spins, with the learned potential OrbMol-v2, 2 runs (4 to 5 atoms): 17 to 19 s each on 4 vCPUs (AMD EPYC).", "PBE0-D3(BJ) relaxations and vibrations, in the DFT code, 3 runs (1 to 5 atoms): 4 to 353 s each on 4 vCPUs (AMD EPYC).", "single points in four functionals, with PBE0's charges and bond orders, in the DFT code, 3 runs (1 to 5 atoms): 3 to 68 s each on 4 vCPUs (AMD EPYC).", "PBE0 single points without and with spin–orbit coupling, in the DFT code, 3 runs (2 to 5 atoms): 3 to 11 s each on 4 vCPUs (AMD EPYC).", "CCSD(T) in a triple-zeta basis, and MP2 in a quadruple-zeta one, in the DFT code, 2 runs (4 to 5 atoms): 50 to 109 s each on 8 vCPUs (AMD EPYC).", "CCSD(T) in a triple-zeta basis, and MP2 in a quadruple-zeta one, in the DFT code (1 atoms): 4 s on 4 vCPUs (AMD EPYC).", "PBE0-D3(BJ) single points of the two unrelaxed fragments, in the DFT code (4 atoms): 9 s on 4 vCPUs (AMD EPYC)."]}